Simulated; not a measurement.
{"formula": "Rb2PaUO6", "space_group": "P4/mmm", "property": "electric field gradients and quadrupole couplings", "method": {"name": "r²SCAN", "program": "dft", "known_error": "In our tests on 74 crystals, none a known magnet or with a U, 83 quadrupole couplings lay typically 10% from the measured ones, but small ones can be far off, and in four salts with nearly degenerate d orbitals Fe's Mössbauer splittings were mostly 1.6 to 3 times too large."}, "notes": ["The gradients are for atoms at rest. Vzz is the tensor's principal value of largest size. A coupling is the size of eQVzz/h, for the isotope's tabulated quadrupole moment Q (Stone, IAEA, INDC(NDS)-0833, 2021). A site's number counts its element's sites in the structure's order.", "Spin–orbit coupling is left out, which can move the gradients at and beside Pa and U. In our tests it moved some heavy elements' by next to nothing, and Bi's in Bi₂Se₃ by over half.", "The gradients are those of the magnetic state, whose order, uneven filling of the orbitals or slight distortion can give a site a gradient or an asymmetry that the structure's symmetry forbids. Where it makes a site's atoms differ, the largest is given. An NQR line leaves out the hyperfine field of that order, which would split it.", "The remaining notes are on the crystal's structure and ground state.", "Few compounds of Pa have been made, so a missing competing phase is likelier than usual.", "A partly filled 5f shell has several states in r²SCAN, and a calculation can end in one that is up to 0.1 eV per atom above the lowest, with another gap and another ranking of the magnetic orders.", "The ground state's moments on uranium are the spins alone, without the orbital moments that spin–orbit coupling brings. The real moments on uranium, and their order, may be quite different, or they may vanish.", "r²SCAN puts the filled 5f levels of uranium too high and the empty ones too low, so the real gap may be much wider than r²SCAN's, as it was by 1.5 to 2 eV in our tests of three dioxides.", "With spin–orbit coupling a gap in r²SCAN is usually too narrow, so it needn't be nearer the real one than the gap without.", "r²SCAN can choose the wrong magnetic order, or give one to a crystal that really has none."], "values": {"sites": {"Rb": {"Vzz_1e21_V_per_m2": 0.02, "asymmetry": 0.0, "Vzz_axis": "along c", "isotope": "87Rb", "quadrupole_coupling_size_MHz": 0.066, "highest_NQR_line_MHz": 0.033}, "Pa": {"Vzz_1e21_V_per_m2": null}, "U": {"Vzz_1e21_V_per_m2": null}, "O1": {"Vzz_1e21_V_per_m2": 1.74, "asymmetry": 0.14, "isotope": "17O", "quadrupole_coupling_size_MHz": 1.08, "highest_NQR_line_MHz": 0.322}, "O2": {"Vzz_1e21_V_per_m2": 0.39, "asymmetry": 0.56, "isotope": "17O", "quadrupole_coupling_size_MHz": 0.243, "highest_NQR_line_MHz": 0.069}, "O3": {"Vzz_1e21_V_per_m2": 1.09, "asymmetry": 0.0, "isotope": "17O", "quadrupole_coupling_size_MHz": 0.673, "highest_NQR_line_MHz": 0.202}}}, "structure": {"cell": {"a": 4.358, "c": 8.712}, "sites": [["Rb", "2g", 0, 0, 0.254], ["Pa", "1c", 0.5, 0.5, 0], ["U", "1d", 0.5, 0.5, 0.5], ["O", "2e", 0, 0.5, 0.5], ["O", "2f", 0, 0.5, 0], ["O", "2h", 0.5, 0.5, 0.2525]], "relaxed_in": "r²SCAN", "starting_structure": "a calculated one from the Alexandria database"}, "ground_state": {"method": "r²SCAN", "program": "dft", "energy_above_hull_meV_per_atom": 1, "magnetic_order": "antiferromagnetic"}, "notes_on_the_results": {"notes": ["In 10²¹ V/m², Vzz comes out as +4.76 (asymmetry 0.00) at Pa and −4.74 (asymmetry 0.00) at U. That isn't given as a value, since the f shell may be partly filled, and this calculation can't be relied on for which of its orbitals are filled."]}, "run_times": {"this_property": ["r²SCAN single point with electric field gradients (20 atoms, 147 k-points, spin-polarised): 37 s on 16 vCPUs (Intel Xeon)."]}}